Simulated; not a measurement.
{"formula": "PrPtSn", "space_group": "P-62m", "property": "Mössbauer parameters", "of": {"nucleus": "119Sn"}, "method": {"name": "r²SCAN", "program": "our DFT code", "known_error": "In our tests its isomer shifts missed 27 measured ones by 0.12 mm/s on average, and its splittings were typically a quarter off, and too large for tin(II)."}, "notes": ["The parameters are for atoms at rest. Velocities are for the γ ray of 23.87 keV. The splitting has the sign of eQVzz, for the excited level's tabulated quadrupole moment Q of −132 mb (Stone, IAEA, INDC(NDS)-0833, 2021).", "The isomer shift is against CaSnO₃ or SnO₂, from the density at the nucleus by a straight line that is fitted to the measured shifts of 27 sites. How well it ranks similar crystals hasn't been tested. Any hyperfine field from the 4f moments of Pr is left out.", "Spin–orbit coupling is left out, which can move the gradients at and beside Pt and Sn. In our tests it moved some heavy elements' by next to nothing, and Bi's in Bi₂Se₃ by over half.", "The remaining notes are on the crystal's structure and ground state.", "Pr is calculated as trivalent, with its 4f electrons held in the core, so their moment and levels are left out. Its PAW file is pslibrary's, regenerated with an added f projector that was set by agreement with VASP.", "The ground state's values with spin–orbit coupling are our DFT code's without it, plus the changes that VASP finds in r²SCAN, since our DFT code can't add it with our PAW files that hold 4f electrons in the core."], "structure": {"cell": {"a": 7.642, "c": 4.158}, "sites": [["Pr", "3f", 0.4108, 0, 0], ["Pt", "1a", 0, 0, 0], ["Pt", "2d", "1/3", "2/3", 0.5], ["Sn", "3g", 0.7488, 0, 0.5]], "relaxed_in": "r²SCAN", "starting_structure": "a calculated one from the Materials Project"}, "values": {"sites": {"Sn": {"isomer_shift_mm_per_s": 1.76, "quadrupole_splitting_mm_per_s": -0.64, "Vzz_1e21_V_per_m2": 7.7, "asymmetry": 0.22, "Vzz_axis": "at right angles to c"}}}, "ground_state": {"method": "r²SCAN", "program": "our DFT code", "energy_above_hull_meV_per_atom": 0, "magnetic_order_without_4f_moments": "none"}, "notes_on_the_results": {"notes": ["By Löwdin's projections, Sn's valence shell holds 1.39 s and 2.91 p electrons, of which the p orbital along the axis of Vzz holds 0.89 electrons, and the two across it 1.01 each on average. These counts move charge from anions to cations, so they compare only between sites with like neighbours, and to about 0.03 electron. In our tests an imbalance of under 0.2 electron followed the gradient poorly. In a few test crystals an s electron was worth about +3.6 mm/s of shift, and a p electron −0.4."]}, "run_times": {"this_property": ["Our DFT code, r²SCAN single point with electric field gradients (9 atoms, 2,420 k-points): 27 s on 16 vCPUs (AMD EPYC).", "Our DFT code, r²SCAN single point with electric field gradients (9 atoms, 1,215 k-points): 59 s on 4 vCPUs (AMD EPYC).", "Our DFT code, r²SCAN single point (9 atoms, 588 k-points): 49 s on 4 vCPUs (AMD EPYC).", "Together these used 14 vCPU-minutes."]}}